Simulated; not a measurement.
{"formula": "Ta3Co5", "space_group": "Cmcm", "property": "electric field gradients and quadrupole couplings", "method": {"name": "r²SCAN", "program": "dft", "known_error": "In our tests on 74 crystals, none a known magnet or with a U, 83 quadrupole couplings lay typically 10% from the measured ones, but small ones can be far off, and in four salts with nearly degenerate d orbitals Fe's Mössbauer splittings were mostly 1.6 to 3 times too large."}, "notes": ["The gradients are for atoms at rest. Vzz is the tensor's principal value of largest size. A coupling is the size of eQVzz/h, for the isotope's tabulated quadrupole moment Q (Stone, IAEA, INDC(NDS)-0833, 2021). A site's number counts its element's sites in the structure's order.", "Spin–orbit coupling is left out, which can move the gradients at and beside Ta. In our tests it moved some heavy elements' by next to nothing, and Bi's in Bi₂Se₃ by over half.", "The gradients are those of the magnetic state, whose order, uneven filling of the orbitals or slight distortion can give a site a gradient or an asymmetry that the structure's symmetry forbids. Where it makes a site's atoms differ, the largest is given. An NQR line leaves out the hyperfine field of that order, which would split it.", "The remaining notes are on the crystal's structure and ground state.", "r²SCAN puts the magnetic metals Cr, Fe and Co too low in energy beside many of their compounds, so one that has been made can seem unstable, most of all where that element is among its competing phases.", "r²SCAN can give a metal moments that are too large, or that the real one lacks, and can choose the wrong order."], "caution": "Some of these results are doubtful; see the notes after them.", "structure": {"cell": {"a": 8.002, "b": 6.37, "c": 8.359}, "sites": [["Ta", "4c", 0, 0.021, 0.25], ["Ta", "8e", 0.291, 0, 0], ["Co", "4c", 0, 0.4877, 0.25], ["Co", "8f", 0, 0.2096, 0.5078], ["Co", "8g", 0.2373, 0.7472, 0.25]], "relaxed_in": "r²SCAN", "starting_structure": "a calculated one from the Alexandria database"}, "values": {"sites": {"Ta1": {"Vzz_1e21_V_per_m2": -17.3, "asymmetry": 0.64, "isotope": "181Ta", "quadrupole_coupling_size_MHz": 1328, "highest_NQR_line_MHz": 272}, "Ta2": {"Vzz_1e21_V_per_m2": -5.53, "asymmetry": 0.28, "isotope": "181Ta", "quadrupole_coupling_size_MHz": 424, "highest_NQR_line_MHz": 90.2}, "Co1": {"Vzz_1e21_V_per_m2": 1.16, "asymmetry": 0.67, "Vzz_axis": "along b", "isotope": "59Co", "quadrupole_coupling_size_MHz": 11.7, "highest_NQR_line_MHz": 2.4}, "Co2": {"Vzz_1e21_V_per_m2": -3.91, "asymmetry": 0.61, "Vzz_axis": "at 71° to its shortest bond (to Ta)", "isotope": "59Co", "quadrupole_coupling_size_MHz": 39.7, "highest_NQR_line_MHz": 8.17}, "Co3": {"Vzz_1e21_V_per_m2": -2.22, "asymmetry": 0.03, "Vzz_axis": "at 20° to its shortest bond (to Co)", "isotope": "59Co", "quadrupole_coupling_size_MHz": 22.5, "highest_NQR_line_MHz": 4.83}}}, "ground_state": {"method": "r²SCAN", "program": "dft", "energy_above_hull_meV_per_atom": 47, "magnetic_order": "antiferromagnetic", "kind_of_order_is_decided_in_this_method": false}, "notes_on_the_results": {"notes": ["By Löwdin's projections, Co1's d orbitals hold 7.72 electrons, and dxy + dx²−y² − (dxz + dyz)/2 − dz² is 0.00, with z along the axis of Vzz; Co2's d orbitals hold 7.85 electrons, and dxy + dx²−y² − (dxz + dyz)/2 − dz² is −0.09, with z along the axis of Vzz; Co3's d orbitals hold 7.76 electrons, and dxy + dx²−y² − (dxz + dyz)/2 − dz² is −0.05, with z along the axis of Vzz. These counts move charge from anions to cations, so they compare only between sites with like neighbours, and to about 0.03 electron. A positive imbalance makes Vzz more positive, but uneven p orbitals, which aren't counted, often outweigh it.", "At Ta1 and Ta2, a coarser mesh of k-points may change the gradient by up to a quarter, or by 0.04 × 10²¹ V/m² where it is small.", "The remaining notes are on the crystal's structure and ground state.", "The crystal's relaxation moved far from the starting structure.", "The magnetic order is undecided, since the lowest states are too close to rank with confidence."]}, "run_times": {"this_property": ["r²SCAN single point with electric field gradients, 2 runs (32 atoms, spin-polarised): 66 s (120 k-points) and 2.3 min (240 k-points) on 16 vCPUs (AMD EPYC).", "r²SCAN single point (32 atoms, 240 k-points, spin-polarised): 2.4 min on 16 vCPUs (AMD EPYC).", "Together these used 93 vCPU-minutes."]}}